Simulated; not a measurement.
{"material": "amorphous Ge₃₀Te₃₆Se₃₄", "family": "selector and phase-change alloys", "design": {"base": "Ge", "second": "Se", "second_percent": 34, "third": "Te", "third_percent": 36, "fourth": null, "fourth_percent": 0}, "nominal_atomic_percent": {"Ge": 30.0, "Se": 34.0, "Te": 36.0}, "method": "One cell of this glass, which learned potentials quenched from the melt and DFT then relaxed. One cell's values scatter about the glass's. The melts were cooled under a load, which was chosen to bring six trial glasses near their measured densities. So fast a quench leaves more disorder than a real glass has, and the composition may really crystallise or unmix. VASP then calculated the cells in r²SCAN+rVV10 at one k-point, without spin. A cell counts as relaxed if no force is over 0.15 eV/Å. A learned potential proposes how the ions follow a strain or a field, and directions in which it slides are pinned. That can leave one cell's modulus a fifth too high. The moduli are Voigt's averages, an upper bound. Neighbours are counted within 0.4 Å of the sum of their covalent radii but not across four-membered rings, and their means are over the atoms. The mean bond length averages each kind of bond's median. The formation energy is from the elements' crystals and molecules, whose runs had their own cutoff and k-meshes, with no correction. The electrons' responses are plain r²SCAN's. The spectrum is of independent electrons on a finer mesh, with the empty bands raised by HSE06's shift. Tauc's line is fitted where α is 100,000 to 400,000 per cm. The index is at 1550 nm, from that spectrum alone. The index leaves out the defects' absorption, below the Tauc gap or under 0.25 eV in r²SCAN. A nearly gapless cell's index can be a fifth from the others'.", "check_against_measurements": {"summary": "Against measurements on chalcogenide films and glasses, this method's mean error, and its root-mean-square error in a change, were: density 3% low and 4% (32 cases, and 1 with no value); Young's modulus 14% low and 20% (32 cases); index 7% high and 11% (18 cases); dielectric constant κ 4% high and 24% (8 cases, and 2 with no value); Tauc gap 22% low and 29% (27 cases). Over amorphous materials of all sorts, they were 1% high and 2% for 50 bond lengths, and 1% high and 13% for 53 coordination numbers. Between like materials the Tauc gap did no better than predicting no change. There were too few cases to judge dielectric constant κ. No formation energy or thermal conductivity was compared.", "properties": {"density": {"bar": "met", "least_change_taken_as_resolved": "10%"}, "Young's modulus": {"bar": "missed, with an error in a change of 20%, against a bar of 13% and 44% for predicting no change", "least_change_taken_as_resolved": "22%"}, "refractive index": {"bar": "missed, with an error in a change of 11%, against a bar of 3.5% and 22% for predicting no change", "least_change_taken_as_resolved": "13%"}, "mean bond length": {"bar": "missed, with an error in a change of 2.7% among films, against a bar of 2% and 22% for predicting no change", "least_change_taken_as_resolved": "4%"}, "mean coordination number": {"bar": "missed, with an error in a change of 13% (15% among films), against a bar of 10% and 69% for predicting no change", "least_change_taken_as_resolved": "17%"}}, "failed": {"Tauc gap, between like materials": "an error in a change of 29%, against a bar of 9% and 24% for predicting no change"}}, "atoms_in_the_cell": {"Ge": 30, "Se": 34, "Te": 36}, "density_g_per_cm3": 4.734, "youngs_modulus_gpa": 15.58, "mean_coordination": 2.62, "mean_bond_length_angstrom": 2.52, "formation_energy_ev_per_atom": -0.074, "static_dielectric_constant": 15.59, "refractive_index": 3.253, "tauc_gap_ev": 0.928, "bulk_modulus_gpa": 12.357, "shear_modulus_gpa": 6.039, "electronic_dielectric_constant": 10.155, "hse06_gap_between_levels_at_gamma_ev": 1.154, "failures": [], "structure_from_the_learned_potential": {"cubic_cell_side_angstrom": 14.743, "positions_angstrom": {"Ge": [[11.159, 3.543, 7.561], [5.273, 11.025, 8.616], [11.573, 1.73, 13.9], [6.296, 13.007, 4.276], [14.732, 9.996, 7.569], [5.513, 2.825, 9.894], [10.257, 10.266, 2.563], [11.995, 1.055, 5.059], [2.356, 2.495, 14.506], [1.009, 5.329, 12.193], [12.981, 13.233, 12.34], [10.819, 13.411, 0.272], [11.122, 4.859, 1.462], [4.254, 4.856, 7.191], [11.933, 4.655, 4.467], [8.718, 1.918, 9.727], [0.666, 10.128, 4.028], [2.799, 7.821, 5.825], [12.159, 10.304, 13.656], [2.884, 7.81, 12.858], [6.27, 13.699, 9.851], [14.359, 8.404, 10.924], [5.706, 4.394, 0.013], [12.21, 1.337, 10.234], [6.023, 3.085, 2.859], [8.198, 7.039, 0.048], [4.756, 11.128, 6.143], [3.746, 11.568, 13.139], [9.677, 13.145, 3.706], [0.223, 13.348, 5.606]], "Se": [[11.631, 5.656, 6.6], [10.983, 11.372, 4.556], [9.463, 4.074, 9.095], [0.885, 7.011, 13.931], [0.379, 12.351, 3.391], [6.021, 13.868, 2.05], [3.237, 5.892, 11.488], [10.22, 0.113, 9.78], [7.543, 3.306, 1.047], [8.644, 11.951, 1.854], [8.978, 9.152, 14.187], [9.842, 4.207, 3.358], [10.09, 1.975, 6.169], [1.249, 12.063, 7.363], [6.531, 10.658, 4.616], [5.863, 4.967, 8.948], [9.901, 5.398, 14.273], [13.145, 14.676, 14.251], [8.158, 14.041, 5.296], [13.732, 9.415, 5.51], [13.827, 14.359, 10.439], [4.393, 13.419, 5.628], [9.5, 0.723, 14.189], [11.865, 2.964, 11.908], [0.653, 3.082, 12.929], [12.271, 10.6, 1.276], [4.543, 2.721, 13.544], [13.521, 2.85, 4.655], [6.416, 6.203, 13.331], [13.137, 2.591, 8.457], [12.597, 3.102, 0.81], [3.085, 9.937, 4.696], [4.031, 12.897, 9.526], [7.468, 11.939, 8.791]], "Te": [[7.841, 8.298, 8.618], [7.075, 7.413, 2.388], [2.613, 13.805, 12.454], [12.422, 7.821, 12.787], [10.605, 12.036, 12.359], [12.605, 13.797, 6.575], [7.326, 2.615, 11.8], [7.069, 3.583, 5.119], [3.049, 10.628, 0.731], [9.707, 7.764, 3.175], [1.972, 1.951, 7.792], [10.448, 7.174, 10.917], [5.181, 6.851, 5.797], [8.384, 8.926, 11.449], [10.95, 0.435, 2.738], [2.691, 9.949, 11.359], [1.3, 0.816, 4.968], [4.645, 8.483, 14.683], [12.72, 9.583, 9.107], [12.934, 6.307, 2.706], [3.116, 2.242, 10.499], [5.309, 8.651, 9.67], [1.207, 8.256, 2.32], [6.691, 1.056, 8.211], [1.137, 6.358, 4.434], [4.38, 5.184, 2.226], [6.365, 11.473, 13.015], [1.865, 8.223, 8.215], [4.529, 2.624, 5.919], [2.005, 14.682, 0.264], [1.996, 3.7, 2.054], [6.783, 14.109, 12.37], [4.422, 1.011, 2.682], [14.512, 11.319, 13.063], [13.954, 5.736, 10.389], [1.677, 4.811, 7.74]]}}, "structure_relaxed_by_dft": {"cubic_cell_side_angstrom": 14.914, "positions_angstrom": {"Ge": [[11.348, 3.512, 7.666], [5.61, 11.091, 8.65], [11.689, 1.724, 14.064], [6.423, 13.306, 4.305], [0.01, 10.073, 7.771], [5.611, 2.731, 10.022], [10.474, 10.538, 2.535], [12.108, 0.996, 5.136], [2.345, 2.72, 14.542], [0.993, 5.578, 12.27], [13.106, 13.382, 12.501], [10.843, 13.622, 0.218], [11.292, 4.823, 1.482], [4.229, 4.721, 7.318], [12.137, 4.556, 4.499], [8.889, 1.957, 9.885], [0.729, 10.174, 4.199], [2.818, 7.842, 5.992], [12.269, 10.399, 13.768], [2.952, 7.986, 12.915], [6.447, 13.806, 9.998], [14.31, 8.611, 11.205], [5.759, 4.589, 0.025], [12.385, 1.344, 10.397], [5.839, 3.308, 2.832], [8.28, 6.945, 0.217], [5.018, 11.246, 6.167], [3.605, 11.708, 13.283], [9.804, 13.293, 3.823], [0.171, 13.399, 5.748]], "Se": [[11.903, 5.58, 6.645], [11.22, 11.546, 4.569], [9.668, 4.093, 9.224], [0.931, 7.287, 13.985], [0.405, 12.39, 3.542], [6.325, 14.375, 2.239], [3.189, 6.14, 11.438], [10.392, 0.141, 9.926], [7.461, 3.29, 1.068], [8.724, 12.137, 1.973], [9.102, 9.132, 14.529], [10.03, 4.199, 3.403], [10.224, 1.993, 6.242], [1.255, 12.165, 7.492], [6.618, 10.899, 4.437], [5.813, 4.894, 9.108], [10.006, 5.383, 14.504], [13.201, 14.785, 14.473], [8.347, 14.064, 5.517], [13.974, 9.455, 5.679], [14.015, 14.557, 10.645], [4.562, 13.554, 5.786], [9.585, 0.799, 14.337], [12.049, 2.963, 12.079], [0.63, 3.351, 13.012], [12.443, 10.925, 1.189], [4.455, 3.246, 13.488], [13.693, 2.721, 4.73], [6.599, 6.329, 13.499], [13.323, 2.573, 8.604], [12.752, 3.098, 0.764], [3.2, 9.951, 4.858], [4.283, 12.903, 9.559], [7.773, 12.053, 9.033]], "Te": [[8.108, 8.327, 8.34], [7.316, 7.205, 2.612], [2.339, 13.842, 12.522], [12.262, 7.981, 12.864], [10.727, 12.205, 12.479], [12.731, 13.947, 6.712], [7.433, 2.657, 11.93], [7.014, 3.463, 5.124], [2.915, 10.595, 0.652], [10.033, 8.053, 2.991], [1.942, 1.892, 7.843], [10.072, 8.097, 10.494], [5.154, 6.705, 5.887], [8.262, 9.516, 12.161], [11.064, 0.409, 2.808], [2.862, 10.086, 11.366], [1.386, 0.634, 5.132], [4.701, 8.606, 14.789], [12.797, 9.768, 9.218], [13.208, 6.149, 2.731], [3.334, 1.763, 10.502], [5.71, 8.702, 9.651], [1.235, 8.327, 2.44], [6.895, 1.025, 8.35], [1.205, 6.393, 4.508], [4.599, 5.598, 2.122], [6.221, 11.805, 13.435], [1.883, 8.265, 8.375], [4.578, 2.443, 6.096], [1.919, 0.171, 0.029], [1.879, 3.128, 2.103], [6.676, 14.376, 12.547], [4.229, 1.255, 2.463], [14.622, 11.391, 13.105], [14.009, 5.918, 10.577], [1.644, 4.724, 7.907]]}}, "run_times": ["melt and quench on a learned NEP in LAMMPS, and an anneal on PET-MAD-S 1.6, 6 runs (100 atoms): 1,313 to 1,369 s each on 4 vCPUs (AMD EPYC).", "r²SCAN+rVV10 relaxation in VASP, 6 runs (100 atoms): 339 to 1,335 s each on 16 vCPUs (AMD EPYC, Intel Xeon).", "r²SCAN response to a field in VASP, 4 runs (100 atoms): 1,326 to 4,994 s each on 16 vCPUs (AMD EPYC, Intel Xeon).", "r²SCAN+rVV10 force constants in VASP, 4 runs (100 atoms): 506 to 1,123 s each on 16 vCPUs (AMD EPYC, Intel Xeon).", "r²SCAN+rVV10 elastic constants in VASP, 6 runs (100 atoms): 893 to 1,297 s each on 16 vCPUs (AMD EPYC, Intel Xeon).", "HSE06 levels in VASP, 4 runs (100 atoms): 177 to 266 s each on 16 vCPUs (AMD EPYC).", "r²SCAN optical spectrum in VASP, 4 runs (100 atoms): 458 to 817 s each on 16 vCPUs (AMD EPYC, Intel Xeon)."]}